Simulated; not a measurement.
{"material": "amorphous Zr₆₆La₃₄ oxide", "family": "optical oxide films and glasses", "design": {"base": "Zr", "second": "La", "second_percent": 34, "third": null, "third_percent": 0, "fourth": null, "fourth_percent": 0}, "nominal_atomic_percent": {"La": 12.01, "O": 64.66, "Zr": 23.32}, "method": "One cell of this glass, which learned potentials quenched from the melt and DFT then relaxed. One cell's values scatter about the glass's. Springs kept the hot anions from pairing. So fast a quench leaves more disorder than a real glass has, and the composition may really crystallise or unmix. VASP then calculated the cells in r²SCAN+rVV10 at one k-point, without spin. A cell counts as relaxed if no force is over 0.15 eV/Å. A learned potential proposes how the ions follow a strain or a field, and directions in which it slides are pinned. That can leave one cell's modulus a fifth too high. The moduli are Voigt's averages, an upper bound. Neighbours are counted within 1.32 times the cation's usual distance to its three nearest anions, and their means are over the cations. The mean bond length averages each kind of bond's median. The formation energy is from the elements' crystals and molecules, whose runs had their own cutoff and k-meshes, with no correction. The electrons' responses are plain r²SCAN's. The spectrum is of independent electrons on a finer mesh, with the empty bands raised by HSE06's shift. Tauc's line is fitted where α is 30,000 to 200,000 per cm, and no gap is given where it ends well below the cells' lowest transitions. The index is at 633 nm, from ε∞ in a finite field, with that spectrum's dispersion.", "check_against_measurements": {"summary": "Against measurements on dense films and bulk glasses of oxides and oxynitrides, this method's mean error, and its root-mean-square error in a change, were: density 1% low and 5% (45 cases); Young's modulus 18% low and 21% (29 cases); index 1% high and 3% (34 cases); dielectric constant κ 3% low and 37% (76 cases); Tauc gap 13% low and 23% (31 cases, and 1 with no value). Over amorphous materials of all sorts, they were 1% high and 2% for 50 bond lengths, and 1% high and 13% for 53 coordination numbers. No formation energy or thermal conductivity was compared.", "properties": {"density": {"bar": "met", "least_change_taken_as_resolved": "12%"}, "Young's modulus": {"bar": "missed, with an error in a change of 21% (23% among films), against a bar of 11% and 64% for predicting no change", "least_change_taken_as_resolved": "26%"}, "refractive index": {"bar": "missed, with an error in a change of 4.1% among films, against a bar of 3.5% and 19% for predicting no change", "least_change_taken_as_resolved": "7%"}, "dielectric constant κ": {"bar": "missed, with an error in a change of 37% (45% among films), against a bar of 15% and 90% for predicting no change", "least_change_taken_as_resolved": "57%"}, "Tauc gap": {"bar": "missed, with an error in a change of 23%, against a bar of 9% and 39% for predicting no change", "least_change_taken_as_resolved": "26%"}, "mean bond length": {"bar": "missed, with an error in a change of 2.7% among films, against a bar of 2% and 22% for predicting no change", "least_change_taken_as_resolved": "4%"}, "mean coordination number": {"bar": "missed, with an error in a change of 13% (15% among films), against a bar of 10% and 69% for predicting no change", "least_change_taken_as_resolved": "17%"}}}, "known_limit": "In the comparison with measurements, five of nine films with much La or Zr had a calculated κ of 1.6 to 1.8 times the measured one, though two of LaLuO₃ had a third too little. So a rise in κ that comes from adding either may not be real.", "atoms_in_the_cell": {"La": 12, "O": 64, "Zr": 23}, "density_g_per_cm3": 5.85, "youngs_modulus_gpa": 137.49, "mean_coordination": 6.686, "mean_bond_length_angstrom": 2.262, "formation_energy_ev_per_atom": -3.731, "bulk_modulus_gpa": 123.326, "shear_modulus_gpa": 52.31, "failures": [], "structure_from_the_learned_potential": {"cubic_cell_side_angstrom": 11.11, "positions_angstrom": {"La": [[5.909, 1.158, 9.431], [3.755, 10.779, 6.243], [2.789, 7.146, 6.942], [6.464, 8.761, 4.722], [0.683, 9.952, 8.562], [0.481, 10.546, 1.46], [10.609, 3.67, 1.375], [2.682, 2.0, 10.733], [0.296, 2.191, 6.437], [2.516, 2.546, 3.721], [9.685, 6.935, 7.205], [6.267, 2.092, 5.053]], "O": [[5.611, 6.657, 8.388], [3.945, 4.032, 2.274], [7.721, 0.549, 10.961], [10.326, 8.057, 9.339], [4.157, 3.802, 5.165], [7.584, 1.265, 3.282], [2.916, 8.614, 8.594], [0.472, 7.244, 5.711], [0.458, 1.586, 3.91], [4.464, 3.189, 9.448], [4.898, 8.745, 6.575], [4.93, 10.346, 8.73], [7.801, 9.722, 8.769], [7.41, 7.011, 2.723], [9.184, 8.428, 4.556], [9.989, 9.306, 7.01], [10.319, 3.918, 7.76], [1.89, 3.041, 8.336], [1.618, 6.956, 1.487], [1.037, 4.255, 5.428], [2.507, 1.77, 6.066], [10.321, 8.169, 0.842], [0.994, 9.025, 3.351], [4.922, 1.576, 7.133], [4.386, 1.005, 3.973], [7.806, 8.997, 1.087], [8.334, 5.481, 5.586], [10.368, 0.764, 8.147], [3.953, 9.406, 3.952], [6.143, 10.229, 2.548], [8.351, 3.213, 9.835], [6.975, 10.761, 5.923], [1.699, 4.186, 11.099], [9.573, 3.53, 3.627], [11.043, 2.459, 10.378], [2.428, 0.135, 9.561], [10.208, 10.607, 10.568], [7.397, 7.777, 6.858], [10.112, 6.237, 3.183], [8.728, 2.142, 5.935], [6.13, 5.474, 11.023], [3.361, 6.137, 10.58], [1.053, 6.214, 8.798], [1.472, 9.019, 10.689], [10.339, 5.362, 10.596], [5.514, 6.522, 5.141], [3.732, 5.131, 7.638], [2.398, 0.968, 1.799], [8.472, 4.724, 1.386], [4.578, 0.375, 0.25], [10.021, 0.052, 5.31], [6.445, 3.795, 6.987], [6.492, 4.221, 3.734], [4.515, 6.776, 2.128], [3.285, 9.382, 1.339], [2.745, 6.415, 4.146], [1.318, 4.474, 2.641], [7.886, 7.185, 10.516], [1.55, 9.856, 6.272], [9.506, 10.208, 2.664], [7.948, 1.352, 8.282], [8.09, 5.37, 8.34], [9.775, 1.415, 1.643], [5.362, 8.466, 10.527]], "Zr": [[8.332, 3.363, 7.652], [3.544, 9.638, 10.275], [4.748, 5.201, 3.803], [6.6, 5.84, 6.7], [11.016, 9.33, 5.137], [0.763, 5.708, 4.226], [2.835, 8.137, 2.901], [6.242, 7.357, 0.816], [0.572, 4.303, 9.226], [8.857, 9.001, 10.383], [4.671, 5.239, 9.519], [6.031, 8.667, 8.284], [8.313, 5.078, 3.506], [0.597, 7.231, 10.704], [9.212, 8.059, 2.575], [3.638, 3.125, 7.158], [8.688, 10.996, 6.921], [4.279, 10.951, 2.284], [8.237, 5.158, 10.527], [2.782, 5.328, 1.269], [7.848, 11.068, 1.755], [9.578, 1.49, 3.791], [9.44, 1.319, 9.955]]}}, "structure_relaxed_by_dft": {"cubic_cell_side_angstrom": 11.077, "positions_angstrom": {"La": [[5.893, 1.174, 9.389], [3.755, 10.738, 6.246], [2.835, 7.164, 6.865], [6.444, 8.729, 4.685], [0.7, 9.917, 8.577], [0.459, 10.641, 1.502], [10.554, 3.566, 1.388], [2.71, 2.015, 10.699], [0.271, 2.206, 6.519], [2.441, 2.497, 3.679], [9.664, 6.895, 7.261], [6.218, 2.082, 5.037]], "O": [[5.588, 6.641, 8.352], [3.899, 3.98, 2.277], [7.702, 0.176, 10.757], [10.261, 8.061, 9.354], [4.099, 3.777, 5.146], [7.563, 1.361, 3.219], [2.993, 8.571, 8.569], [0.453, 7.178, 5.693], [0.287, 1.507, 3.208], [4.453, 3.206, 9.434], [4.91, 8.723, 6.537], [4.957, 10.331, 8.68], [7.838, 9.634, 8.63], [7.386, 6.999, 2.754], [9.158, 8.51, 4.529], [9.997, 9.264, 6.99], [10.272, 3.952, 7.764], [1.86, 3.039, 8.291], [1.57, 6.928, 1.536], [1.03, 4.159, 5.368], [2.436, 1.721, 6.012], [10.302, 8.243, 0.883], [0.961, 9.045, 3.326], [4.874, 1.585, 7.115], [4.36, 1.026, 3.97], [7.787, 8.992, 1.163], [8.333, 5.428, 5.603], [10.355, 0.763, 8.165], [3.907, 9.392, 3.965], [6.141, 10.213, 2.625], [8.275, 3.181, 9.851], [7.026, 10.75, 5.861], [1.747, 4.194, 11.042], [9.538, 3.475, 3.652], [0.004, 2.454, 10.353], [2.471, 0.135, 9.534], [10.271, 10.551, 10.517], [7.389, 7.718, 6.806], [10.062, 6.244, 3.192], [8.731, 2.095, 5.928], [6.102, 5.482, 11.002], [3.358, 6.189, 10.589], [1.014, 6.23, 8.794], [1.532, 8.959, 10.648], [10.302, 5.333, 10.606], [5.434, 6.488, 5.164], [3.697, 5.121, 7.616], [2.484, 0.96, 1.759], [8.422, 4.679, 1.424], [4.678, 0.389, 0.278], [10.207, 0.124, 5.352], [6.438, 3.748, 6.967], [6.461, 4.21, 3.756], [4.491, 6.741, 2.155], [3.327, 9.327, 1.335], [2.708, 6.393, 4.139], [1.299, 4.444, 2.625], [7.903, 7.189, 10.58], [1.625, 9.693, 6.288], [9.427, 10.369, 2.688], [7.933, 1.337, 8.274], [8.031, 5.348, 8.366], [9.425, 1.457, 1.189], [5.401, 8.458, 10.484]], "Zr": [[8.298, 3.34, 7.671], [3.573, 9.592, 10.244], [4.718, 5.176, 3.786], [6.586, 5.808, 6.677], [11.042, 9.26, 5.168], [0.738, 5.659, 4.206], [2.803, 8.124, 2.894], [6.231, 7.354, 0.847], [0.575, 4.319, 9.236], [8.789, 9.081, 10.389], [4.633, 5.255, 9.502], [6.036, 8.643, 8.245], [8.298, 5.046, 3.508], [0.555, 7.239, 10.711], [9.188, 8.078, 2.585], [3.589, 3.127, 7.109], [8.702, 10.95, 6.939], [4.284, 10.917, 2.281], [8.192, 5.149, 10.539], [2.768, 5.328, 1.284], [7.779, 0.007, 1.697], [9.48, 1.418, 3.861], [9.406, 1.317, 10.053]]}}, "run_times": ["melt and quench on the learned potential PET-MAD-S 1.6 (with VASP's single points, to correct its pressure), 6 runs (99 to 102 atoms): 5,118 to 9,696 s each on 4 vCPUs (AMD EPYC).", "r²SCAN+rVV10 relaxation in VASP, 6 runs (99 to 102 atoms): 401 to 1,332 s each on 16 vCPUs (AMD EPYC, Intel Xeon).", "r²SCAN response to a field in VASP, 4 runs (99 to 102 atoms): 1,624 to 4,077 s each on 16 vCPUs (AMD EPYC, Intel Xeon).", "r²SCAN+rVV10 force constants in VASP, 4 runs (99 to 102 atoms): 831 to 1,264 s each on 16 vCPUs (AMD EPYC).", "r²SCAN+rVV10 elastic constants in VASP, 6 runs (99 to 102 atoms): 1,234 to 2,206 s each on 16 vCPUs (AMD EPYC, Intel Xeon).", "HSE06 levels in VASP, 4 runs (99 to 102 atoms): 348 to 581 s each on 16 vCPUs (AMD EPYC).", "r²SCAN optical spectrum in VASP, 4 runs (99 to 102 atoms): 794 to 1,352 s each on 16 vCPUs (AMD EPYC, Intel Xeon)."]}